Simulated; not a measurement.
{"formula": "CaIr3Ge7", "space_group": "R-3c", "property": "Bader charges", "method": {"name": "r²SCAN, with Bader's analysis of the density", "program": "our DFT code", "known_error": "In our tests on over 100 crystals, our DFT code's and VASP's mean charges of an element differed by 0.01 e in the median, and by about 0.3 e at most, in perchlorates, where our DFT code's match a calculation with all the electrons."}, "notes": ["Sites are numbered by element in the order of the structure's list, and are given only where an element's atoms differ by 0.05 e or more.", "A Bader charge is not an oxidation state: in a salt it's usually smaller, and in an alloy it also counts how the atoms share the space.", "Our own script averages the atoms' charges, and gives any maximum of the density on a bond between two like atoms of a non-metal or metalloid to those atoms.", "Electrons between the atoms, as in an electride, count as an atom's unless the density has a maximum there.", "The values leave out spin–orbit coupling."], "values": {"mean_charges_e": {"Ca": 1.43, "Ir": -1.02, "Ge": 0.23}, "charges_of_unlike_sites_e": {"Ge1": 0.35, "Ge2": 0.21}, "mean_basin_volumes_Å3": {"Ca": 12.6, "Ir": 21.3, "Ge": 15.6}}, "structure": {"cell": {"a": 7.88, "c": 20.738}, "sites": [["Ca", "6b", 0, 0, 0], ["Ir", "18e", 0.3188, 0, 0.25], ["Ge", "6a", 0, 0, 0.25], ["Ge", "36f", 0.0146, 0.2087, 0.1361]], "relaxed_in": "r²SCAN", "starting_structure": "a calculated one from the Alexandria database"}, "ground_state": {"method": "r²SCAN", "program": "our DFT code", "energy_above_hull_meV_per_atom": 0, "magnetic_order": "none"}, "run_times": {"this_property": ["Our DFT code, r²SCAN single point with Bader charges (22 atoms, 320 k-points): 44 s on 16 vCPUs (Intel Xeon)."]}}